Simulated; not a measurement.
{"formula": "Rb2KF3", "space_group": "Immm", "property": "band gap", "method": {"name": "HSE06, without phonons or spin–orbit coupling, but for the values that name the coupling", "program": "dft"}, "notes": ["Coordinates of k are in the reciprocal axes of the conventional cell."], "values": {"band_gap_eV": 7.78, "gap_type": "direct", "valence_top_at": "Γ", "conduction_bottom_at": "Γ", "least_direct_gap_eV": 7.78, "band_gap_with_spin_orbit_eV": 7.78}, "structure": {"cell": {"a": 3.901, "b": 5.544, "c": 11.75}, "sites": [["Rb", "4i", 0, 0, 0.3325], ["K", "2a", 0, 0, 0], ["F", "2d", 0.5, 0, 0.5], ["F", "4j", 0.5, 0, 0.1567]], "relaxed_in": "r²SCAN", "starting_structure": "a calculated one from the Alexandria database"}, "ground_state": {"method": "r²SCAN", "program": "dft", "energy_above_hull_meV_per_atom": 6, "band_gap_eV": 6.49, "magnetic_order": "none"}, "notes_on_the_results": {"notes": ["The valence bands are as high at the zone-boundary point k = (0, 0, 1), to within 0.01 eV.", "Spin–orbit coupling doesn't change the gap in r²SCAN on this structure, and so is taken not to change HSE06's."], "on_the_method": {"known_error": "In our tests on 19 halides to which it gave over 6 eV, HSE06 was 2 eV narrower than the measured gap on average."}}, "run_times": {"this_property": ["HSE06 single point with band energies (6 atoms, 48 k-points, bands at 3 k-points): 7 s on 16 vCPUs (Intel Xeon).", "r²SCAN+SOC single point with band energies (6 atoms, 64 k-points, with a search for the band edges over many further k-points): 6 s on 16 vCPUs (Intel Xeon).", "Together these used 3.5 vCPU-minutes.", "Of these, the runs added for a study of the band edges with spin–orbit coupling (methods run: r²SCAN+SOC) used 96 vCPU-seconds.", "A calculation may also rest on runs that weren't added for it."]}}